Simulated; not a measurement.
{"formula": "AcRuSiH", "space_group": "P4/nmm", "property": "band gap", "method": {"name": "HSE06, without phonons or spin–orbit coupling, but for the values that name the coupling", "program": "dft", "known_error": "In our tests HSE06 closed several narrow gaps, of up to 0.3 eV, and an optical one of 0.75 eV. A zero can also be false where the real crystal has a lower symmetry."}, "values": {"band_gap_eV": 0.0, "band_gap_with_spin_orbit_eV": 0.0}, "structure": {"origin_choice": 2, "cell": {"a": 4.266, "c": 8.123}, "sites": [["Ac", "2c", 0.25, 0.25, 0.3209], ["Ru", "2a", 0.75, 0.25, 0], ["Si", "2c", 0.25, 0.25, 0.8705], ["H", "2b", 0.75, 0.25, 0.5]], "relaxed_in": "r²SCAN", "starting_structure": "a calculated one from the Alexandria database"}, "ground_state": {"method": "r²SCAN", "program": "dft", "energy_above_hull_meV_per_atom": 0, "band_gap_eV": 0.0, "band_gap_with_spin_orbit_eV": 0.0, "magnetic_order": "none"}, "notes_on_the_results": {"notes": ["When HSE06 is made self-consistent with spin–orbit coupling, there is still no gap."]}, "run_times": {"this_property": ["HSE06 single point with band energies (8 atoms, 128 k-points, bands at 5 k-points): 29 s on 16 vCPUs (Intel Xeon).", "HSE06 single point (8 atoms, 128 k-points): 24 s on 16 vCPUs (Intel Xeon).", "r²SCAN+SOC single point with band energies (8 atoms, 192 k-points, with a search for the band edges over many further k-points): 2.0 min on 16 vCPUs (Intel Xeon).", "HSE06+SOC single point with band energies (8 atoms, 128 k-points, bands at 3 k-points): 2.1 h on 32 vCPUs (Intel Xeon).", "Together these used 69 vCPU-hours."]}}